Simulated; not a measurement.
{"formula": "KTlSn2Br6", "space_group": "R3", "property": "relaxed structure and formation energy", "method": {"name": "r²SCAN+rVV10", "program": "our DFT code"}, "notes": ["The values with spin–orbit coupling rest on a further run, with no atom moved. All the others leave it out. In our tests on six compounds, our DFT code and VASP differed by 0.01 eV per atom on average in the coupling's effect on the formation energy.", "The hull is built from a list of measured and predicted phases of these elements, in the same method. Most of those were relaxed by a learned potential and then loosely by DFT, which in a few left the potential's cell as it was.", "Without spin–orbit coupling, which lowers free atoms of Tl, Pb, Bi and Po, the cohesive energy is too high.", "A label such as Sn1 counts that element's sites, in the structure's order.", "The formation energy is relative to bcc K, hcp Tl, grey Sn and solid Br₂.", "Our list of phases has no other structure of this formula, so none was compared.", "Without spin–orbit coupling, the gap in r²SCAN+rVV10 of a halide of Tl or Pb is typically about 10% too narrow.", "With spin–orbit coupling a gap in r²SCAN+rVV10 is usually too narrow, so it needn't be nearer the real one than the gap without."], "caution": "Some of these results are doubtful; see the notes after them.", "values": {"formation_energy_eV_per_atom": -1.063, "energy_above_hull_meV_per_atom": 43, "cohesive_energy_eV_per_atom": 2.97, "band_gap_eV": 2.82, "gap_is_direct": false, "least_direct_gap_eV": 2.88, "density_g_per_cm3": 4.51, "volume_Å3_per_atom": 35.34, "magnetic_order": "none", "formation_energy_with_spin_orbit_eV_per_atom": -1.038, "band_gap_with_spin_orbit_eV": 2.62, "least_direct_gap_with_spin_orbit_eV": 2.62, "dimensions_of_bonding": 3, "is_polar": true, "nearest_neighbours_Å": {"Sn–Br": 2.77, "K–Br": 3.26, "Tl–Br": 3.33}, "neighbours": {"K": "6 Br (3 at 3.26 and 3 at 3.41 Å)", "Tl": "6 Br (3 at 3.33 and 3 at 3.37 Å)", "Sn1": "6 Br (3 at 2.78 and 3 at 3.20 Å)", "Sn2": "6 Br (3 at 2.77 and 3 at 3.21 Å)", "Br1": "2 Sn at 2.77 and 3.20 Å, 1 Tl at 3.33 Å and 1 K at 3.41 Å", "Br2": "2 Sn at 2.78 and 3.21 Å, 1 K at 3.26 Å and 1 Tl at 3.37 Å"}, "lowest_mixture_of_other_formulas": [{"formula": "KSn2Br5", "space_group": "I4/mcm", "share_of_atoms": 0.667, "formation_energy_eV_per_atom": -1.143, "structure_is_from": "the Materials Project"}, {"formula": "Tl3SnBr5", "space_group": "P2_12_12_1", "share_of_atoms": 0.3, "formation_energy_eV_per_atom": -0.927, "structure_is_by_analogy": true}, {"formula": "KBr", "space_group": "Fm-3m", "share_of_atoms": 0.033, "formation_energy_eV_per_atom": -1.979, "structure_is_from": "the Materials Project"}], "energy_above_that_mixture_meV_per_atom": 43}, "structure": {"cell": {"a": 8.355, "c": 17.534}, "sites": [["K", "3a", 0, 0, 0], ["Tl", "3a", 0, 0, 0.5048], ["Sn", "3a", 0, 0, 0.2654], ["Sn", "3a", 0, 0, 0.7607], ["Br", "9b", 0.0477, 0.6285, 0.5204], ["Br", "9b", 0.0575, 0.412, 0.027]], "relaxed_in": "r²SCAN+rVV10", "before_relaxation": {"source": "a calculated one from the Alexandria database", "space_group": "R3", "cell": {"a": 8.121, "c": 20.309}, "sites": [["K", "3a", 0, 0, 0], ["Tl", "3a", 0, 0, 0.4988], ["Sn", "3a", 0, 0, 0.2901], ["Sn", "3a", 0, 0, 0.7905], ["Br", "9b", 0.0231, 0.609, 0.5411], ["Br", "9b", 0.0262, 0.4096, 0.042]]}}, "notes_on_the_results": {"notes": ["DFT reaches this structure both by itself and after a learned potential has taken the relaxation's first steps. No distortion of lower symmetry was looked for, except any that an order of spins or orbitals brings, so the crystal may be unstable against one.", "The crystal's relaxation moved far from the starting structure.", "Through its 6 Br, Tl shares a face with 1 Sn, edges with 3 Sn, and corners with 3 Sn. Through its 6 Br, Sn1 shares a face with 1 Tl, and corners with 3 Tl and 6 Sn (Sn–Br–Sn 138 to 144°). Through its 6 Br, Sn2 shares edges with 3 Tl, and corners with 6 Sn (Sn–Br–Sn 138 to 144°). That count leaves out K.", "No moments survive from a start with parallel spins.", "The band gap is indirect, from Γ to a point near k = (0.72, −0.48, 0.57). The least direct gap lies at Γ. Here k is in the reciprocal axes of the conventional cell."], "on_the_method": {"known_error": "On compounds with a large volume per atom in our tests, it missed measured formation enthalpies by 0.06 eV per atom and volumes by 1.7% on average. Its competing phases and elements may have used any of our builds. Put on one zero, their energies agreed within 0.13 meV per atom in nine of ten, but about one magnetic run in fifty ended in another state."}}, "run_times": {"relaxation_and_ground_state": ["The learned potential PET-MAD, first guess at the structure, which DFT may not use (10 atoms): 12 s on 4 vCPUs (AMD EPYC).", "Our DFT code, r²SCAN+rVV10 single point, 3 runs (10 atoms, 3×3×3 k-mesh): from 7 s to 28 s (spin-polarised) on 4 vCPUs (Intel Xeon), summing to 62 s.", "Our DFT code, r²SCAN+rVV10 relaxation, 4 runs (10 atoms): from 11 s (3×3×3 k-mesh, 2 steps) to 34 s (3×3×3 k-mesh, 10 steps) on 4 vCPUs (Intel Xeon), summing to 90 s.", "Our DFT code, r²SCAN+rVV10 relaxation (10 atoms, 5×5×5 k-mesh, 2 steps): 7 s on 16 vCPUs (AMD EPYC).", "Our DFT code, r²SCAN+rVV10 single point with band energies (10 atoms, 3×3×3 k-mesh, bands at 47 k-points): 7 s on 16 vCPUs (AMD EPYC).", "Our DFT code, r²SCAN+rVV10 single point with band energies, 2 runs (10 atoms, 3×3×3 k-mesh): 13 s (bands at 15 k-points) and 23 s (bands at 37 k-points) on 4 vCPUs (Intel Xeon).", "Our DFT code, r²SCAN+rVV10+SOC single point with band energies, 2 runs (10 atoms, 3×3×3 k-mesh): 8 s (bands at 9 k-points) and 9 s (with a search for the band edges over many further k-points) on 16 vCPUs (AMD EPYC).", "Together these used 22 vCPU-minutes."]}}